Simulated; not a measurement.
{"formula": "Co9FeO20", "space_group": "P-1", "property": "magnetic ground state among collinear orders", "method": {"name": "r²SCAN+U+rVV10 (U = 2.3 eV on Co and 2.5 eV on Fe)", "program": "dft", "known_error": "On oxides and halides with a U in our tests, it told rightly whether a magnet has a net moment or is an antiferromagnet in 158 of 184, missed measured ordered moments by 0.3 μB on average, and gave an order to 10 of 11 that really have none. Its competing phases and elements may have used any of our builds. Put on one zero, their energies agreed within 0.13 meV per atom in nine of ten, but about one magnetic run in fifty ended in another state."}, "notes": ["The moments are spins alone, and a site's is that within a sphere whose radius is about 0.4 of its atom's shortest bond.", "A label such as Co1 counts that element's sites, in the structure's order.", "In our tests on oxides, the gap in r²SCAN with a U missed measured ones by 0.5 eV on average, and was about as often too wide as too narrow."], "caution": "Some of these results are doubtful; see the notes after them.", "values": {"magnetic_order": "antiferromagnetic", "kind_of_order_is_decided_in_this_method": true, "net_moment_μB_per_formula_unit": 0.0, "site_moments_μB": {"Co1": [1.05, -1.05], "Co2": [0.93, -0.93], "Co3": [1.05, -1.05], "Co4": [0.97, -0.97], "Co5": [1.05, -1.05], "Fe": [3.34, -3.34], "O4": [0.03, -0.03], "O5": [0.07, -0.07], "O8": [0.09, -0.09], "O9": [0.03, -0.03]}, "list_of_orders": [{"order": "spins opposed in half of the Co2–Co4 pairs at 2.79 Å, all of the Co3–Co5 pairs at 2.81 Å, half at 2.83 Å, all of the Co2–Co4 pairs at 2.83 Å and none of the Co3–Co4 pairs at 4.64 Å", "energy_meV_per_magnetic_atom": -20}, {"order": "spins opposed in half of the Co2–Co4 pairs at 2.79 Å, none of the Co3–Co5 pairs at 2.81 Å, half at 2.83 Å, all of the Co2–Co4 pairs at 2.83 Å and all of the Co3–Co4 pairs at 4.64 Å", "energy_meV_per_magnetic_atom": -20}, {"order": "spins opposed in half of the Co2–Co4 pairs at 2.79 Å, all of the Co3–Co5 pairs at 2.81 Å, half at 2.83 Å, all of the Co2–Co4 pairs at 2.83 Å and all of the Co3–Co4 pairs at 4.64 Å", "energy_meV_per_magnetic_atom": -19.7}, {"order": "spins opposed in all of the Co2–Co4 pairs at 2.79 Å, all of the Co3–Co5 pairs at 2.81 Å, half at 2.83 Å, none of the Co2–Co4 pairs at 2.83 Å and all of the Co3–Co4 pairs at 4.64 Å", "energy_meV_per_magnetic_atom": -18.9}, {"order": "the ground state's order (spins opposed in half of the Co2–Co4 pairs at 2.79 Å, all of the Co3–Co5 pairs at 2.81 Å, half at 2.83 Å, none of the Co2–Co4 pairs at 2.83 Å and all of the Co3–Co4 pairs at 4.64 Å)", "energy_meV_per_magnetic_atom": -18.7}, {"order": "Co opposed to Fe", "energy_meV_per_magnetic_atom": -6.9}, {"order": "parallel spins", "energy_meV_per_magnetic_atom": 0}]}, "structure": {"cell": {"a": 4.893, "b": 7.398, "c": 8.904, "alpha": 78.99, "beta": 84.6, "gamma": 71.42}, "sites": [["Co", "1a", 0, 0, 0], ["Co", "2i", 0.1018, 0.299, 0.4977], ["Co", "2i", 0.2, 0.6, 1], ["Co", "2i", 0.2972, 0.9016, 0.5013], ["Co", "2i", 0.4, 0.2, 0], ["Fe", "1h", 0.5, 0.5, 0.5], ["O", "2i", 0.0307, 0.0773, 0.6057], ["O", "2i", 0.0739, 0.2234, 0.894], ["O", "2i", 0.1264, 0.3767, 0.1058], ["O", "2i", 0.1662, 0.5222, 0.392], ["O", "2i", 0.2117, 0.6857, 0.6103], ["O", "2i", 0.2739, 0.8233, 0.8942], ["O", "2i", 0.3262, 0.9766, 0.106], ["O", "2i", 0.3777, 0.1198, 0.3931], ["O", "2i", 0.4266, 0.2764, 0.6059], ["O", "2i", 0.4738, 0.4234, 0.8939]], "relaxed_in": "r²SCAN+U+rVV10 (U = 2.3 eV on Co and 2.5 eV on Fe)", "starting_structure": "a calculated one from the Materials Project"}, "ground_state": {"method": "r²SCAN+U+rVV10", "program": "dft", "energy_above_hull_meV_per_atom": 220}, "notes_on_the_results": {"notes": ["By their coarse meshes of k-points, the list's energies can be several meV off.", "Spins are opposed in all of the Co2–Co4 pairs at 2.78 Å and in none at 2.80 Å.", "This is the lowest state found from 75 collinear starts. The list's distances and energies, per Co or Fe atom, are from rougher runs with fewer k-points, on the structure relaxed from parallel spins. With the two compared states relaxed and with the full k-points, this state lies 24 meV per Co or Fe atom below parallel spins. The order that is lowest in the list ends 0.8 meV per Co or Fe atom above this one. The list leaves out further states, from −19.5 up.", "The electrons with a U may settle in several states, and this is the lowest that a search found in this cell. A run that starts from free atoms' orbitals, with high parallel spins, ends instead in a metal. That lies 184 meV per atom above the lowest state that a search of the orbitals finds, with both on a starting guess that a learned potential had relaxed and DFT hadn't."]}}